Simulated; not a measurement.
{"material": "amorphous Mg₀.₆Al₀.₄O₁.₂ on GaN", "family": "amorphous insulators on GaN and silicon carbide", "design": {"channel": "GaN", "host": "Mg", "guest": "Al", "share": 0.4, "nitrogen": 0}, "what": "one periodic stack of amorphous Mg₀.₆Al₀.₄O₁.₂ and GaN(0001), with two interfaces", "formula": "Al24Ga120Mg36H18N120O81", "method": "Quenched from the melt with the learned potential PET-MAD, and partly relaxed in r²SCAN with the channel's inner planes held. The barriers use this stack's line-up, HSE06 edges for the channel, and dielectric-dependent PBE0 edges for the vibrating glass. The channel is two mirrored halves, whose backs are capped with hydrogen and face each other across a gap.", "check_against_measurements": {"summary": "Barriers for holes were compared with 18 photoemission values from three groups, mostly of simple oxides on GaN. A change of insulator within one group's values was 0.63 eV off, against 1.03 eV for predicting no change, but among the metal oxides alone it was hardly better than predicting no change. Barriers for electrons failed the same check (1.6 eV off, no better than no change), and oxynitrides, the interface's own dipole and the other properties are unchecked.", "properties": {"barrier for holes": {"bar": "missed, with an error in a change of 0.63 eV, where 0.5 was allowed and predicting no change gives 1.03", "least_change_taken_as_resolved": "0.65 eV"}}, "failed": {"barrier for electrons": "an error in a change of 1.63 eV, against a bar of 0.50 and 1.60 for predicting no change"}}, "known_limit": "Against 12 measured cases on GaN and SiC, ten of this method's conduction edges were within about 0.8 eV, as often high as low. MgO's was about 3 eV too low, and that of an oxide of Al and Ti 1.5 eV too high. So a change in the barrier for electrons between insulators was no better than predicting none.", "caveats": ["By our own rule, a cell is partly crystallised if its cations' strongest Bragg peak is over half a perfect crystal's. Glassy ones have 0.15 to 0.4 of it, and some lie between.", "The hybrid's gaps of these glasses can miss those of real films by about 2 eV either way. Silica's is 9.9 eV against a measured 8.9 (Afanas'ev and Stesmans, 2000), and MgO's barriers on GaN are 2.3 eV for holes and 0.1 for electrons, against a measured 1.2 and 2.8 (Supardan and colleagues, 2019)."], "why_null": "On GaN, this method put the conduction edge about 3 eV too low for MgO, and 1.5 eV too high for an oxide of Al and Ti, so it gives no barrier for electrons for insulators like those.", "against_photoemission": "This very pair wasn't compared. In the check's MgO on GaN, the insulator's conduction edge over the channel's valence edge is 2.91 eV below one group's measured value, and the barrier for holes is 1.12 eV above one group's measured value. This design may miss by another amount.", "quench_ps": 13.8, "partly_crystallised": false, "strongest_bragg_peak_of_the_cations": 0.235, "barriers_ev": {"electrons": null, "holes": 2.296}, "r2scan_gap_at_one_k_point_ev": 2.344, "largest_force_left_ev_angstrom": 0.046, "structure_from_learned_potential": {"lattice_angstrom": [[9.567, 5.524, 0.0], [-9.567, 5.524, 0.0], [0.0, 0.0, 46.374]], "sites_fractional": [["Ga", 0.0009, 0.4993, 0.6037], ["Ga", 0.1667, 0.8339, 0.6058], ["Ga", 0.0008, 0.0008, 0.6043], ["Ga", 0.1703, 0.3333, 0.6046], ["Ga", 0.3317, 0.6675, 0.6052], ["Ga", 0.3364, 0.1682, 0.6048], ["Ga", 0.5055, 0.5039, 0.605], ["Ga", 0.6679, 0.8344, 0.6044], ["Ga", 0.5005, 0.9983, 0.6048], ["Ga", 0.669, 0.3334, 0.6045], ["Ga", 0.8339, 0.6689, 0.6057], ["Ga", 0.8349, 0.1673, 0.6051], ["N", 0.167, 0.6684, 0.5912], ["N", 0.3329, 0.9986, 0.5916], ["N", 0.1688, 0.1669, 0.5907], ["N", 0.3365, 0.5028, 0.5917], ["N", 0.4992, 0.831, 0.5911], ["N", 0.5027, 0.3357, 0.5911], ["N", 0.6699, 0.6691, 0.5907], ["N", 0.834, 0.001, 0.5908], ["N", 0.6673, 0.1657, 0.5909], ["N", 0.8352, 0.5025, 0.5914], ["N", 0.0012, 0.8331, 0.5916], ["N", 0.0026, 0.3335, 0.5911], ["Ga", 0.1671, 0.6673, 0.549], ["Ga", 0.3331, 0.9998, 0.5492], ["Ga", 0.1669, 0.1666, 0.5489], ["Ga", 0.334, 0.5005, 0.5493], ["Ga", 0.4999, 0.8329, 0.549], ["Ga", 0.5002, 0.3336, 0.5491], ["Ga", 0.6673, 0.667, 0.5489], ["Ga", 0.8334, 0.0003, 0.5489], ["Ga", 0.6668, 0.1664, 0.549], ["Ga", 0.8333, 0.5005, 0.5491], ["Ga", 0.0003, 0.833, 0.5492], ["Ga", 0.0003, 0.3331, 0.5489], ["N", 0.0, 0.5, 0.5352], ["N", 0.1667, 0.8333, 0.5352], ["N", 0.0, 0.0, 0.5352], ["N", 0.1667, 0.3333, 0.5352], ["N", 0.3333, 0.6667, 0.5352], ["N", 0.3333, 0.1667, 0.5352], ["N", 0.5, 0.5, 0.5352], ["N", 0.6667, 0.8333, 0.5352], ["N", 0.5, 0.0, 0.5352], ["N", 0.6667, 0.3333, 0.5352], ["N", 0.8333, 0.6667, 0.5352], ["N", 0.8333, 0.1667, 0.5352], ["Ga", 0.0, 0.5, 0.493], ["Ga", 0.1667, 0.8333, 0.493], ["Ga", 0.0, 0.0, 0.493], ["Ga", 0.1667, 0.3333, 0.493], ["Ga", 0.3333, 0.6667, 0.493], ["Ga", 0.3333, 0.1667, 0.493], ["Ga", 0.5, 0.5, 0.493], ["Ga", 0.6667, 0.8333, 0.493], ["Ga", 0.5, 0.0, 0.493], ["Ga", 0.6667, 0.3333, 0.493], ["Ga", 0.8333, 0.6667, 0.493], ["Ga", 0.8333, 0.1667, 0.493], ["N", 0.1667, 0.6667, 0.4792], ["N", 0.3333, 1.0, 0.4792], ["N", 0.1667, 0.1667, 0.4792], ["N", 0.3333, 0.5, 0.4792], ["N", 0.5, 0.8333, 0.4792], ["N", 0.5, 0.3333, 0.4792], ["N", 0.6667, 0.6667, 0.4792], ["N", 0.8333, 1.0, 0.4792], ["N", 0.6667, 0.1667, 0.4792], ["N", 0.8333, 0.5, 0.4792], ["N", 0.0, 0.8333, 0.4792], ["N", 1.0, 0.3333, 0.4792], ["Ga", 0.1667, 0.6667, 0.437], ["Ga", 0.3333, 1.0, 0.437], ["Ga", 0.1667, 0.1667, 0.437], ["Ga", 0.3333, 0.5, 0.437], ["Ga", 0.5, 0.8333, 0.437], ["Ga", 0.5, 0.3333, 0.437], ["Ga", 0.6667, 0.6667, 0.437], ["Ga", 0.8333, 1.0, 0.437], ["Ga", 0.6667, 0.1667, 0.437], ["Ga", 0.8333, 0.5, 0.437], ["Ga", 0.0, 0.8333, 0.437], ["Ga", 1.0, 0.3333, 0.437], ["N", 0.0, 0.5, 0.4232], ["N", 0.1667, 0.8333, 0.4232], ["N", 0.0, 0.0, 0.4232], ["N", 0.1667, 0.3333, 0.4232], ["N", 0.3333, 0.6667, 0.4232], ["N", 0.3333, 0.1667, 0.4232], ["N", 0.5, 0.5, 0.4232], ["N", 0.6667, 0.8333, 0.4232], ["N", 0.5, 0.0, 0.4232], ["N", 0.6667, 0.3333, 0.4232], ["N", 0.8333, 0.6667, 0.4232], ["N", 0.8333, 0.1667, 0.4232], ["Ga", 0.0, 0.5, 0.381], ["Ga", 0.1667, 0.8333, 0.381], ["Ga", 0.0, 0.0, 0.381], ["Ga", 0.1667, 0.3333, 0.381], ["Ga", 0.3333, 0.6667, 0.381], ["Ga", 0.3333, 0.1667, 0.381], ["Ga", 0.5, 0.5, 0.381], ["Ga", 0.6667, 0.8333, 0.381], ["Ga", 0.5, 0.0, 0.381], ["Ga", 0.6667, 0.3333, 0.381], ["Ga", 0.8333, 0.6667, 0.381], ["Ga", 0.8333, 0.1667, 0.381], ["N", 0.1667, 0.6667, 0.3672], ["N", 0.3333, 1.0, 0.3672], ["N", 0.1667, 0.1667, 0.3672], ["N", 0.3333, 0.5, 0.3672], ["N", 0.5, 0.8333, 0.3672], ["N", 0.5, 0.3333, 0.3672], ["N", 0.6667, 0.6667, 0.3672], ["N", 0.8333, 1.0, 0.3672], ["N", 0.6667, 0.1667, 0.3672], ["N", 0.8333, 0.5, 0.3672], ["N", 0.0, 0.8333, 0.3672], ["N", 1.0, 0.3333, 0.3672], ["H", 0.3333, 1.0, 0.3452], ["H", 0.1667, 0.1667, 0.3452], ["H", 0.3333, 0.5, 0.3452], ["H", 0.5, 0.8333, 0.3452], ["H", 0.6667, 0.6667, 0.3452], ["H", 0.6667, 0.1667, 0.3452], ["H", 0.8333, 0.5, 0.3452], ["H", 0.0, 0.8333, 0.3452], ["H", 1.0, 0.3333, 0.3452], ["Ga", 0.0008, 0.5002, 0.0008], ["Ga", 0.1718, 0.8341, 0.0014], ["Ga", 0.0037, 0.0037, 0.0006], ["Ga", 0.1697, 0.3347, 0.0018], ["Ga", 0.335, 0.6652, 0.0024], ["Ga", 0.3333, 0.1643, 0.9975], ["Ga", 0.5019, 0.4985, 0.9992], ["Ga", 0.6755, 0.8379, 0.9971], ["Ga", 0.5075, 0.0014, 0.9991], ["Ga", 0.6659, 0.3334, 0.0012], ["Ga", 0.839, 0.6753, 0.9991], ["Ga", 0.8391, 0.1711, 0.0012], ["N", 0.1687, 0.6661, 0.0151], ["N", 0.3411, 0.0018, 0.0133], ["N", 0.1715, 0.168, 0.0141], ["N", 0.3385, 0.501, 0.0148], ["N", 0.5063, 0.8343, 0.0119], ["N", 0.4979, 0.3313, 0.0134], ["N", 0.6684, 0.6691, 0.0122], ["N", 0.8345, 0.0007, 0.014], ["N", 0.6686, 0.167, 0.014], ["N", 0.834, 0.5043, 0.0133], ["N", 0.0056, 0.8368, 0.0138], ["N", 0.0043, 0.3375, 0.015], ["Ga", 0.1666, 0.6662, 0.0566], ["Ga", 0.3349, 0.001, 0.0556], ["Ga", 0.1678, 0.1666, 0.0559], ["Ga", 0.3342, 0.4997, 0.0565], ["Ga", 0.502, 0.8343, 0.0554], ["Ga", 0.4988, 0.3327, 0.0556], ["Ga", 0.6668, 0.6672, 0.0551], ["Ga", 0.8333, 0.9996, 0.0559], ["Ga", 0.6667, 0.1666, 0.0561], ["Ga", 0.8336, 0.5011, 0.0557], ["Ga", 0.0007, 0.8337, 0.056], ["Ga", 0.0005, 0.3339, 0.0566], ["N", 0.0, 0.5, 0.0698], ["N", 0.1667, 0.8333, 0.0698], ["N", 0.0, 0.0, 0.0698], ["N", 0.1667, 0.3333, 0.0698], ["N", 0.3333, 0.6667, 0.0698], ["N", 0.3333, 0.1667, 0.0698], ["N", 0.5, 0.5, 0.0698], ["N", 0.6667, 0.8333, 0.0698], ["N", 0.5, 0.0, 0.0698], ["N", 0.6667, 0.3333, 0.0698], ["N", 0.8333, 0.6667, 0.0698], ["N", 0.8333, 0.1667, 0.0698], ["Ga", 0.0, 0.5, 0.112], ["Ga", 0.1667, 0.8333, 0.112], ["Ga", 0.0, 0.0, 0.112], ["Ga", 0.1667, 0.3333, 0.112], ["Ga", 0.3333, 0.6667, 0.112], ["Ga", 0.3333, 0.1667, 0.112], ["Ga", 0.5, 0.5, 0.112], ["Ga", 0.6667, 0.8333, 0.112], ["Ga", 0.5, 0.0, 0.112], ["Ga", 0.6667, 0.3333, 0.112], ["Ga", 0.8333, 0.6667, 0.112], ["Ga", 0.8333, 0.1667, 0.112], ["N", 0.1667, 0.6667, 0.1258], ["N", 0.3333, 1.0, 0.1258], ["N", 0.1667, 0.1667, 0.1258], ["N", 0.3333, 0.5, 0.1258], ["N", 0.5, 0.8333, 0.1258], ["N", 0.5, 0.3333, 0.1258], ["N", 0.6667, 0.6667, 0.1258], ["N", 0.8333, 1.0, 0.1258], ["N", 0.6667, 0.1667, 0.1258], ["N", 0.8333, 0.5, 0.1258], ["N", 0.0, 0.8333, 0.1258], ["N", 1.0, 0.3333, 0.1258], ["Ga", 0.1667, 0.6667, 0.168], ["Ga", 0.3333, 1.0, 0.168], ["Ga", 0.1667, 0.1667, 0.168], ["Ga", 0.3333, 0.5, 0.168], ["Ga", 0.5, 0.8333, 0.168], ["Ga", 0.5, 0.3333, 0.168], ["Ga", 0.6667, 0.6667, 0.168], ["Ga", 0.8333, 1.0, 0.168], ["Ga", 0.6667, 0.1667, 0.168], ["Ga", 0.8333, 0.5, 0.168], ["Ga", 0.0, 0.8333, 0.168], ["Ga", 1.0, 0.3333, 0.168], ["N", 0.0, 0.5, 0.1818], ["N", 0.1667, 0.8333, 0.1818], ["N", 0.0, 0.0, 0.1818], ["N", 0.1667, 0.3333, 0.1818], ["N", 0.3333, 0.6667, 0.1818], ["N", 0.3333, 0.1667, 0.1818], ["N", 0.5, 0.5, 0.1818], ["N", 0.6667, 0.8333, 0.1818], ["N", 0.5, 0.0, 0.1818], ["N", 0.6667, 0.3333, 0.1818], ["N", 0.8333, 0.6667, 0.1818], ["N", 0.8333, 0.1667, 0.1818], ["Ga", 0.0, 0.5, 0.224], ["Ga", 0.1667, 0.8333, 0.224], ["Ga", 0.0, 0.0, 0.224], ["Ga", 0.1667, 0.3333, 0.224], ["Ga", 0.3333, 0.6667, 0.224], ["Ga", 0.3333, 0.1667, 0.224], ["Ga", 0.5, 0.5, 0.224], ["Ga", 0.6667, 0.8333, 0.224], ["Ga", 0.5, 0.0, 0.224], ["Ga", 0.6667, 0.3333, 0.224], ["Ga", 0.8333, 0.6667, 0.224], ["Ga", 0.8333, 0.1667, 0.224], ["N", 0.1667, 0.6667, 0.2378], ["N", 0.3333, 1.0, 0.2378], ["N", 0.1667, 0.1667, 0.2378], ["N", 0.3333, 0.5, 0.2378], ["N", 0.5, 0.8333, 0.2378], ["N", 0.5, 0.3333, 0.2378], ["N", 0.6667, 0.6667, 0.2378], ["N", 0.8333, 1.0, 0.2378], ["N", 0.6667, 0.1667, 0.2378], ["N", 0.8333, 0.5, 0.2378], ["N", 0.0, 0.8333, 0.2378], ["N", 1.0, 0.3333, 0.2378], ["H", 0.3333, 1.0, 0.2598], ["H", 0.1667, 0.1667, 0.2598], ["H", 0.3333, 0.5, 0.2598], ["H", 0.5, 0.8333, 0.2598], ["H", 0.6667, 0.6667, 0.2598], ["H", 0.6667, 0.1667, 0.2598], ["H", 0.8333, 0.5, 0.2598], ["H", 0.0, 0.8333, 0.2598], ["H", 1.0, 0.3333, 0.2598], ["Mg", 0.8453, 0.2335, 0.8266], ["O", 0.2309, 0.5308, 0.8395], ["O", 0.3101, 0.6346, 0.9622], ["O", 0.3552, 0.3536, 0.7], ["Mg", 0.2842, 0.259, 0.7703], ["Mg", 0.4992, 0.8246, 0.6668], ["O", 0.966, 0.687, 0.8879], ["O", 0.7223, 0.0852, 0.9125], ["Al", 0.1307, 0.6916, 0.7655], ["O", 0.9451, 0.1783, 0.8618], ["Al", 0.7642, 0.0838, 0.8759], ["O", 0.6687, 0.1338, 0.8542], ["Al", 0.3251, 0.4909, 0.9483], ["O", 0.915, 0.9557, 0.7494], ["O", 0.4882, 0.372, 0.7624], ["O", 0.7134, 0.4475, 0.9125], ["Mg", 0.1473, 0.3054, 0.834], ["O", 0.1407, 0.6587, 0.8016], ["O", 0.5472, 0.676, 0.6908], ["O", 0.2007, 0.8222, 0.9625], ["Al", 0.5759, 0.5313, 0.7811], ["Mg", 0.5281, 0.3589, 0.935], ["Al", 0.1472, 0.7769, 0.8893], ["Mg", 0.0049, 0.1875, 0.9447], ["Mg", 0.5361, 0.5237, 0.717], ["O", 0.4982, 0.1676, 0.6895], ["Mg", 0.263, 0.6676, 0.7169], ["O", 0.2606, 0.7896, 0.8613], ["O", 0.2418, 0.9622, 0.9056], ["O", 0.3847, 0.1235, 0.8475], ["O", 0.473, 0.4798, 0.9594], ["O", 0.7338, 0.5427, 0.7945], ["O", 0.9821, 0.1661, 0.6928], ["O", 0.5328, 0.1437, 0.7463], ["O", 0.6674, 0.8303, 0.6445], ["Mg", 0.0182, 0.3358, 0.664], ["O", 0.1557, 0.2849, 0.7445], ["O", 0.0315, 0.347, 0.8055], ["Al", 0.2696, 0.3284, 0.8958], ["O", 0.6991, 0.8561, 0.9551], ["Mg", 0.3455, 0.5068, 0.6634], ["O", 0.8676, 0.21, 0.7464], ["O", 0.3116, 0.6636, 0.6463], ["O", 0.9547, 0.9299, 0.9109], ["O", 0.1982, 0.9467, 0.8032], ["Mg", 0.1386, 0.042, 0.9334], ["Al", 0.077, 0.5109, 0.8225], ["O", 0.1932, 0.1947, 0.8072], ["O", 0.7739, 0.9293, 0.8724], ["Mg", 0.0627, 0.0877, 0.7218], ["Mg", 0.5236, 0.9858, 0.7223], ["Mg", 0.278, 0.8333, 0.8213], ["O", 0.0313, 0.6281, 0.6929], ["O", 0.1804, 0.3346, 0.6445], ["O", 0.8252, 0.6707, 0.6463], ["O", 0.3068, 0.8049, 0.7547], ["O", 0.69, 0.0397, 0.6966], ["Mg", 0.8188, 0.0424, 0.7671], ["O", 0.5012, 0.6543, 0.8606], ["Mg", 0.0677, 0.9347, 0.7695], ["Mg", 0.3443, 0.9954, 0.6666], ["O", 0.1317, 0.0481, 0.8616], ["Al", 0.944, 0.4921, 0.7194], ["O", 0.8522, 0.1943, 0.9626], ["O", 0.3718, 0.8432, 0.6951], ["O", 0.1663, 0.0333, 0.6923], ["Mg", 0.6524, 0.3108, 0.7134], ["O", 0.5229, 0.8057, 0.9067], ["Mg", 0.3485, 0.9815, 0.9426], ["Al", 0.6149, 0.9287, 0.9335], ["Al", 0.681, 0.6907, 0.6651], ["O", 0.6421, 0.2911, 0.8132], ["Al", 0.6337, 0.7694, 0.8848], ["O", 0.3603, 0.5674, 0.7382], ["O", 0.459, 0.7675, 0.8053], ["O", 0.0082, 0.5046, 0.6442], ["Al", 0.1706, 0.6601, 0.949], ["Mg", 0.3574, 0.0106, 0.7689], ["O", 0.4679, 0.0059, 0.8057], ["Mg", 0.0051, 0.8563, 0.67], ["Mg", 0.8255, 0.5037, 0.6641], ["O", 0.3422, 0.1704, 0.6444], ["O", 0.5003, 0.9884, 0.6443], ["O", 0.5314, 0.0036, 0.9558], ["O", 0.1884, 0.4853, 0.6924], ["Mg", 0.3342, 0.666, 0.888], ["O", 0.8375, 0.1705, 0.6449], ["O", 0.6616, 0.476, 0.6927], ["Mg", 0.7351, 0.8211, 0.7254], ["Al", 0.8282, 0.8168, 0.9361], ["Al", 0.9831, 0.0449, 0.8814], ["O", 0.5201, 0.5185, 0.6452], ["O", 0.0156, 0.7484, 0.7576], ["Mg", 0.6587, 0.1562, 0.6616], ["Al", 0.2189, 0.0781, 0.8271], ["Al", 0.2518, 0.4127, 0.7187], ["O", 0.4702, 0.526, 0.8097], ["O", 0.162, 0.8196, 0.6475], ["Al", 0.5411, 0.1377, 0.8329], ["O", 0.7941, 0.4457, 0.7421], ["O", 0.826, 0.8292, 0.6886], ["Al", 0.5822, 0.9438, 0.7951], ["Al", 0.4073, 0.6245, 0.8279], ["O", 0.1751, 0.3424, 0.962], ["O", 0.8426, 0.6932, 0.959], ["Mg", 0.8399, 0.0014, 0.6646], ["O", 0.3152, 0.4903, 0.9108], ["Mg", 0.1719, 0.1623, 0.6612], ["O", 0.1992, 0.6849, 0.9128], ["O", 0.6664, 0.3363, 0.9616], ["Mg", 0.8333, 0.5187, 0.9457], ["O", 0.239, 0.0827, 0.7506], ["O", 0.3802, 0.2541, 0.9039], ["O", 0.0053, 0.5299, 0.961], ["O", 0.3037, 0.342, 0.8593], ["O", 0.0021, 0.0028, 0.6438], ["Mg", 0.8225, 0.6241, 0.7571], ["Al", 0.8471, 0.1815, 0.7098], ["O", 0.6556, 0.65, 0.7512], ["Mg", 0.499, 0.4691, 0.8508], ["O", 0.7528, 0.0571, 0.8043], ["Al", 0.759, 0.4657, 0.8261], ["Mg", 0.3437, 0.1572, 0.7142], ["O", 0.7156, 0.6956, 0.9051], ["Al", 0.299, 0.1047, 0.8813], ["Mg", 0.4361, 0.7229, 0.7631], ["O", 0.3254, 0.1345, 0.9581], ["O", 0.6763, 0.3328, 0.6442], ["Mg", 0.7085, 0.2046, 0.9425], ["Mg", 0.6333, 0.3126, 0.7709], ["Mg", 0.5126, 0.3381, 0.6637], ["Al", 0.1481, 0.6583, 0.6612], ["O", 0.9952, 0.0121, 0.9617], ["O", 0.6936, 0.5184, 0.8551], ["O", 0.8522, 0.3384, 0.6961], ["O", 0.0806, 0.5339, 0.745], ["O", 0.606, 0.9076, 0.7573], ["O", 0.1059, 0.189, 0.908], ["Al", 0.7842, 0.5897, 0.8888], ["O", 0.906, 0.4524, 0.8346], ["Mg", 0.0396, 0.3501, 0.7638]]}, "structure_after_r2scan": {"lattice_angstrom": [[9.567, 5.524, 0.0], [-9.567, 5.524, 0.0], [0.0, 0.0, 46.374]], "sites_fractional": [["Ga", 0.9989, 0.4987, 0.6037], ["Ga", 0.1644, 0.8324, 0.606], ["Ga", 0.9992, 0.0003, 0.6046], ["Ga", 0.1678, 0.3325, 0.6047], ["Ga", 0.3297, 0.6665, 0.6054], ["Ga", 0.334, 0.1675, 0.6047], ["Ga", 0.503, 0.5035, 0.605], ["Ga", 0.6657, 0.8334, 0.6045], ["Ga", 0.4981, 0.9973, 0.605], ["Ga", 0.667, 0.3328, 0.6044], ["Ga", 0.8313, 0.6681, 0.6056], ["Ga", 0.8324, 0.1664, 0.6052], ["N", 0.1653, 0.6675, 0.5912], ["N", 0.3308, 0.9978, 0.5916], ["N", 0.1667, 0.1665, 0.5907], ["N", 0.3341, 0.5019, 0.5917], ["N", 0.4973, 0.8304, 0.5913], ["N", 0.5008, 0.3355, 0.5911], ["N", 0.6677, 0.6685, 0.5907], ["N", 0.8321, 0.0001, 0.591], ["N", 0.6651, 0.165, 0.591], ["N", 0.8334, 0.502, 0.5913], ["N", 0.9995, 0.8325, 0.5917], ["N", 0.0003, 0.3328, 0.5911], ["Ga", 0.1669, 0.6673, 0.5491], ["Ga", 0.3329, 0.9995, 0.5494], ["Ga", 0.1667, 0.1667, 0.549], ["Ga", 0.3336, 0.5005, 0.5494], ["Ga", 0.4996, 0.8329, 0.5492], ["Ga", 0.5001, 0.3338, 0.5492], ["Ga", 0.667, 0.6669, 0.549], ["Ga", 0.8332, 0.0002, 0.5491], ["Ga", 0.6665, 0.1663, 0.5491], ["Ga", 0.8332, 0.5006, 0.5492], ["Ga", 0.0001, 0.8331, 0.5494], ["Ga", 0.0, 0.3329, 0.5491], ["N", 0.0, 0.5, 0.5352], ["N", 0.1667, 0.8333, 0.5352], ["N", 0.0, 0.0, 0.5352], ["N", 0.1667, 0.3333, 0.5352], ["N", 0.3333, 0.6667, 0.5352], ["N", 0.3333, 0.1667, 0.5352], ["N", 0.5, 0.5, 0.5352], ["N", 0.6667, 0.8333, 0.5352], ["N", 0.5, 0.0, 0.5352], ["N", 0.6667, 0.3333, 0.5352], ["N", 0.8333, 0.6667, 0.5352], ["N", 0.8333, 0.1667, 0.5352], ["Ga", 0.0, 0.5, 0.493], ["Ga", 0.1667, 0.8333, 0.493], ["Ga", 0.0, 0.0, 0.493], ["Ga", 0.1667, 0.3333, 0.493], ["Ga", 0.3333, 0.6667, 0.493], ["Ga", 0.3333, 0.1667, 0.493], ["Ga", 0.5, 0.5, 0.493], ["Ga", 0.6667, 0.8333, 0.493], ["Ga", 0.5, 0.0, 0.493], ["Ga", 0.6667, 0.3333, 0.493], ["Ga", 0.8333, 0.6667, 0.493], ["Ga", 0.8333, 0.1667, 0.493], ["N", 0.1667, 0.6667, 0.4792], ["N", 0.3333, 1.0, 0.4792], ["N", 0.1667, 0.1667, 0.4792], ["N", 0.3333, 0.5, 0.4792], ["N", 0.5, 0.8333, 0.4792], ["N", 0.5, 0.3333, 0.4792], ["N", 0.6667, 0.6667, 0.4792], ["N", 0.8333, 1.0, 0.4792], ["N", 0.6667, 0.1667, 0.4792], ["N", 0.8333, 0.5, 0.4792], ["N", 0.0, 0.8333, 0.4792], ["N", 1.0, 0.3333, 0.4792], ["Ga", 0.1667, 0.6667, 0.437], ["Ga", 0.3333, 1.0, 0.437], ["Ga", 0.1667, 0.1667, 0.437], ["Ga", 0.3333, 0.5, 0.437], ["Ga", 0.5, 0.8333, 0.437], ["Ga", 0.5, 0.3333, 0.437], ["Ga", 0.6667, 0.6667, 0.437], ["Ga", 0.8333, 1.0, 0.437], ["Ga", 0.6667, 0.1667, 0.437], ["Ga", 0.8333, 0.5, 0.437], ["Ga", 0.0, 0.8333, 0.437], ["Ga", 1.0, 0.3333, 0.437], ["N", 0.0, 0.5, 0.4232], ["N", 0.1667, 0.8333, 0.4232], ["N", 0.0, 0.0, 0.4232], ["N", 0.1667, 0.3333, 0.4232], ["N", 0.3333, 0.6667, 0.4232], ["N", 0.3333, 0.1667, 0.4232], ["N", 0.5, 0.5, 0.4232], ["N", 0.6667, 0.8333, 0.4232], ["N", 0.5, 0.0, 0.4232], ["N", 0.6667, 0.3333, 0.4232], ["N", 0.8333, 0.6667, 0.4232], ["N", 0.8333, 0.1667, 0.4232], ["Ga", 0.0, 0.5, 0.381], ["Ga", 0.1667, 0.8333, 0.381], ["Ga", 0.0, 0.0, 0.381], ["Ga", 0.1667, 0.3333, 0.381], ["Ga", 0.3333, 0.6667, 0.381], ["Ga", 0.3333, 0.1667, 0.381], ["Ga", 0.5, 0.5, 0.381], ["Ga", 0.6667, 0.8333, 0.381], ["Ga", 0.5, 0.0, 0.381], ["Ga", 0.6667, 0.3333, 0.381], ["Ga", 0.8333, 0.6667, 0.381], ["Ga", 0.8333, 0.1667, 0.381], ["N", 0.1667, 0.6667, 0.3672], ["N", 0.3333, 1.0, 0.3672], ["N", 0.1667, 0.1667, 0.3672], ["N", 0.3333, 0.5, 0.3672], ["N", 0.5, 0.8333, 0.3672], ["N", 0.5, 0.3333, 0.3672], ["N", 0.6667, 0.6667, 0.3672], ["N", 0.8333, 1.0, 0.3672], ["N", 0.6667, 0.1667, 0.3672], ["N", 0.8333, 0.5, 0.3672], ["N", 0.0, 0.8333, 0.3672], ["N", 1.0, 0.3333, 0.3672], ["H", 0.3333, 1.0, 0.3452], ["H", 0.1667, 0.1667, 0.3452], ["H", 0.3333, 0.5, 0.3452], ["H", 0.5, 0.8333, 0.3452], ["H", 0.6667, 0.6667, 0.3452], ["H", 0.6667, 0.1667, 0.3452], ["H", 0.8333, 0.5, 0.3452], ["H", 0.0, 0.8333, 0.3452], ["H", 1.0, 0.3333, 0.3452], ["Ga", 0.9969, 0.4979, 0.0008], ["Ga", 0.1686, 0.8325, 0.0014], ["Ga", 0.0027, 0.0043, 0.0009], ["Ga", 0.1674, 0.3331, 0.0017], ["Ga", 0.3321, 0.6637, 0.0022], ["Ga", 0.332, 0.1638, 0.9977], ["Ga", 0.4987, 0.4971, 0.9991], ["Ga", 0.6727, 0.8363, 0.9972], ["Ga", 0.5037, 0.9993, 0.9992], ["Ga", 0.6635, 0.3316, 0.0014], ["Ga", 0.8355, 0.6732, 0.9988], ["Ga", 0.8359, 0.1691, 0.001], ["N", 0.1659, 0.6643, 0.0149], ["N", 0.338, 0.0001, 0.0133], ["N", 0.1715, 0.1684, 0.0145], ["N", 0.3359, 0.5001, 0.0147], ["N", 0.5036, 0.8327, 0.012], ["N", 0.4964, 0.3311, 0.0136], ["N", 0.6658, 0.6678, 0.0121], ["N", 0.8317, 0.9991, 0.0141], ["N", 0.6657, 0.165, 0.0141], ["N", 0.8314, 0.503, 0.0134], ["N", 0.0023, 0.8351, 0.0136], ["N", 0.0016, 0.3357, 0.0149], ["Ga", 0.1662, 0.6661, 0.0565], ["Ga", 0.3346, 0.001, 0.0556], ["Ga", 0.168, 0.1669, 0.056], ["Ga", 0.3339, 0.4996, 0.0564], ["Ga", 0.5016, 0.8339, 0.0554], ["Ga", 0.4986, 0.3327, 0.0556], ["Ga", 0.6663, 0.667, 0.055], ["Ga", 0.8328, 0.9995, 0.0559], ["Ga", 0.6664, 0.1662, 0.0561], ["Ga", 0.8332, 0.501, 0.0557], ["Ga", 0.0, 0.8334, 0.0558], ["Ga", 0.0004, 0.3338, 0.0564], ["N", 0.0, 0.5, 0.0698], ["N", 0.1667, 0.8333, 0.0698], ["N", 0.0, 0.0, 0.0698], ["N", 0.1667, 0.3333, 0.0698], ["N", 0.3333, 0.6667, 0.0698], ["N", 0.3333, 0.1667, 0.0698], ["N", 0.5, 0.5, 0.0698], ["N", 0.6667, 0.8333, 0.0698], ["N", 0.5, 0.0, 0.0698], ["N", 0.6667, 0.3333, 0.0698], ["N", 0.8333, 0.6667, 0.0698], ["N", 0.8333, 0.1667, 0.0698], ["Ga", 0.0, 0.5, 0.112], ["Ga", 0.1667, 0.8333, 0.112], ["Ga", 0.0, 0.0, 0.112], ["Ga", 0.1667, 0.3333, 0.112], ["Ga", 0.3333, 0.6667, 0.112], ["Ga", 0.3333, 0.1667, 0.112], ["Ga", 0.5, 0.5, 0.112], ["Ga", 0.6667, 0.8333, 0.112], ["Ga", 0.5, 0.0, 0.112], ["Ga", 0.6667, 0.3333, 0.112], ["Ga", 0.8333, 0.6667, 0.112], ["Ga", 0.8333, 0.1667, 0.112], ["N", 0.1667, 0.6667, 0.1258], ["N", 0.3333, 1.0, 0.1258], ["N", 0.1667, 0.1667, 0.1258], ["N", 0.3333, 0.5, 0.1258], ["N", 0.5, 0.8333, 0.1258], ["N", 0.5, 0.3333, 0.1258], ["N", 0.6667, 0.6667, 0.1258], ["N", 0.8333, 1.0, 0.1258], ["N", 0.6667, 0.1667, 0.1258], ["N", 0.8333, 0.5, 0.1258], ["N", 0.0, 0.8333, 0.1258], ["N", 1.0, 0.3333, 0.1258], ["Ga", 0.1667, 0.6667, 0.168], ["Ga", 0.3333, 1.0, 0.168], ["Ga", 0.1667, 0.1667, 0.168], ["Ga", 0.3333, 0.5, 0.168], ["Ga", 0.5, 0.8333, 0.168], ["Ga", 0.5, 0.3333, 0.168], ["Ga", 0.6667, 0.6667, 0.168], ["Ga", 0.8333, 1.0, 0.168], ["Ga", 0.6667, 0.1667, 0.168], ["Ga", 0.8333, 0.5, 0.168], ["Ga", 0.0, 0.8333, 0.168], ["Ga", 1.0, 0.3333, 0.168], ["N", 0.0, 0.5, 0.1818], ["N", 0.1667, 0.8333, 0.1818], ["N", 0.0, 0.0, 0.1818], ["N", 0.1667, 0.3333, 0.1818], ["N", 0.3333, 0.6667, 0.1818], ["N", 0.3333, 0.1667, 0.1818], ["N", 0.5, 0.5, 0.1818], ["N", 0.6667, 0.8333, 0.1818], ["N", 0.5, 0.0, 0.1818], ["N", 0.6667, 0.3333, 0.1818], ["N", 0.8333, 0.6667, 0.1818], ["N", 0.8333, 0.1667, 0.1818], ["Ga", 0.0, 0.5, 0.224], ["Ga", 0.1667, 0.8333, 0.224], ["Ga", 0.0, 0.0, 0.224], ["Ga", 0.1667, 0.3333, 0.224], ["Ga", 0.3333, 0.6667, 0.224], ["Ga", 0.3333, 0.1667, 0.224], ["Ga", 0.5, 0.5, 0.224], ["Ga", 0.6667, 0.8333, 0.224], ["Ga", 0.5, 0.0, 0.224], ["Ga", 0.6667, 0.3333, 0.224], ["Ga", 0.8333, 0.6667, 0.224], ["Ga", 0.8333, 0.1667, 0.224], ["N", 0.1667, 0.6667, 0.2378], ["N", 0.3333, 1.0, 0.2378], ["N", 0.1667, 0.1667, 0.2378], ["N", 0.3333, 0.5, 0.2378], ["N", 0.5, 0.8333, 0.2378], ["N", 0.5, 0.3333, 0.2378], ["N", 0.6667, 0.6667, 0.2378], ["N", 0.8333, 1.0, 0.2378], ["N", 0.6667, 0.1667, 0.2378], ["N", 0.8333, 0.5, 0.2378], ["N", 0.0, 0.8333, 0.2378], ["N", 1.0, 0.3333, 0.2378], ["H", 0.3333, 1.0, 0.2598], ["H", 0.1667, 0.1667, 0.2598], ["H", 0.3333, 0.5, 0.2598], ["H", 0.5, 0.8333, 0.2598], ["H", 0.6667, 0.6667, 0.2598], ["H", 0.6667, 0.1667, 0.2598], ["H", 0.8333, 0.5, 0.2598], ["H", 0.0, 0.8333, 0.2598], ["H", 1.0, 0.3333, 0.2598], ["Mg", 0.8311, 0.2251, 0.8271], ["O", 0.213, 0.5249, 0.8399], ["O", 0.3042, 0.6332, 0.962], ["O", 0.3426, 0.3584, 0.6991], ["Mg", 0.2672, 0.2564, 0.7705], ["Mg", 0.4939, 0.8236, 0.6674], ["O", 0.9459, 0.6743, 0.8897], ["O", 0.7031, 0.0764, 0.9124], ["Al", 0.1112, 0.6861, 0.7661], ["O", 0.925, 0.1699, 0.8622], ["Al", 0.7448, 0.0753, 0.8758], ["O", 0.6493, 0.1256, 0.854], ["Al", 0.3195, 0.4896, 0.948], ["O", 0.8994, 0.9537, 0.7491], ["O", 0.4703, 0.3712, 0.7611], ["O", 0.6945, 0.4348, 0.9125], ["Mg", 0.133, 0.3008, 0.834], ["O", 0.1227, 0.6513, 0.8018], ["O", 0.5437, 0.678, 0.691], ["O", 0.1935, 0.8198, 0.9624], ["Al", 0.5577, 0.5286, 0.7806], ["Mg", 0.5085, 0.3413, 0.9363], ["Al", 0.1278, 0.7659, 0.8899], ["Mg", 0.0004, 0.188, 0.9451], ["Mg", 0.5232, 0.5222, 0.717], ["O", 0.4935, 0.1691, 0.6891], ["Mg", 0.247, 0.6694, 0.7175], ["O", 0.2388, 0.7808, 0.8614], ["O", 0.2238, 0.9521, 0.9062], ["O", 0.3631, 0.1116, 0.8478], ["O", 0.4656, 0.4762, 0.9594], ["O", 0.7132, 0.5361, 0.7944], ["O", 0.9742, 0.1643, 0.6932], ["O", 0.5052, 0.1396, 0.7455], ["O", 0.6639, 0.8286, 0.6445], ["Mg", 0.0116, 0.3345, 0.6641], ["O", 0.1435, 0.287, 0.7444], ["O", 0.0162, 0.3407, 0.8058], ["Al", 0.2544, 0.3208, 0.8958], ["O", 0.6889, 0.8493, 0.9549], ["Mg", 0.3396, 0.5042, 0.664], ["O", 0.8516, 0.2064, 0.7466], ["O", 0.3081, 0.6623, 0.6464], ["O", 0.9353, 0.9227, 0.912], ["O", 0.1778, 0.9389, 0.8034], ["Mg", 0.1242, 0.033, 0.9331], ["Al", 0.0581, 0.5036, 0.8228], ["O", 0.1768, 0.1881, 0.8074], ["O", 0.7563, 0.921, 0.8729], ["Mg", 0.0569, 0.0852, 0.7224], ["Mg", 0.5136, 0.9865, 0.7224], ["Mg", 0.2585, 0.8269, 0.8216], ["O", 0.0215, 0.6265, 0.6929], ["O", 0.1747, 0.3333, 0.6446], ["O", 0.8199, 0.6687, 0.646], ["O", 0.2857, 0.8007, 0.7551], ["O", 0.681, 0.0379, 0.6967], ["Mg", 0.7987, 0.0363, 0.7668], ["O", 0.4836, 0.6491, 0.8602], ["Mg", 0.0476, 0.9301, 0.7703], ["Mg", 0.3379, 0.9954, 0.6667], ["O", 0.1105, 0.0371, 0.8619], ["Al", 0.9309, 0.4906, 0.7194], ["O", 0.8446, 0.1904, 0.9624], ["O", 0.3625, 0.842, 0.6951], ["O", 0.1648, 0.0324, 0.6924], ["Mg", 0.6442, 0.3136, 0.7127], ["O", 0.5072, 0.7972, 0.9071], ["Mg", 0.3404, 0.9784, 0.9424], ["Al", 0.6018, 0.9206, 0.9337], ["Al", 0.6761, 0.6875, 0.6653], ["O", 0.6141, 0.2854, 0.8134], ["Al", 0.6153, 0.7603, 0.8846], ["O", 0.3467, 0.5699, 0.7379], ["O", 0.4399, 0.764, 0.8057], ["O", 0.004, 0.5037, 0.6441], ["Al", 0.1627, 0.6567, 0.9492], ["Mg", 0.3351, 0.0027, 0.7693], ["O", 0.4495, 0.0016, 0.8057], ["Mg", 0.0022, 0.8546, 0.6702], ["Mg", 0.8225, 0.504, 0.6638], ["O", 0.3376, 0.1705, 0.6441], ["O", 0.4957, 0.9879, 0.6445], ["O", 0.5219, 0.9972, 0.9564], ["O", 0.1767, 0.4882, 0.6919], ["Mg", 0.3166, 0.6564, 0.8876], ["O", 0.8326, 0.1688, 0.6449], ["O", 0.6533, 0.4785, 0.6921], ["Mg", 0.7245, 0.8161, 0.7242], ["Al", 0.8048, 0.798, 0.9346], ["Al", 0.9638, 0.0374, 0.8821], ["O", 0.515, 0.5183, 0.6451], ["O", 0.9975, 0.7443, 0.7581], ["Mg", 0.6537, 0.1557, 0.6619], ["Al", 0.1988, 0.0697, 0.8275], ["Al", 0.239, 0.4151, 0.7186], ["O", 0.4494, 0.5203, 0.809], ["O", 0.1576, 0.8161, 0.6474], ["Al", 0.5214, 0.1315, 0.8331], ["O", 0.7793, 0.4422, 0.7419], ["O", 0.8223, 0.8273, 0.6884], ["Al", 0.5643, 0.9399, 0.7957], ["Al", 0.3884, 0.6195, 0.8277], ["O", 0.17, 0.3432, 0.9621], ["O", 0.8315, 0.6864, 0.9585], ["Mg", 0.8365, 0.9996, 0.6646], ["O", 0.3033, 0.4838, 0.9106], ["Mg", 0.1697, 0.1632, 0.6619], ["O", 0.1833, 0.6752, 0.9128], ["O", 0.6601, 0.3312, 0.9619], ["Mg", 0.8227, 0.5115, 0.9448], ["O", 0.2182, 0.0785, 0.7509], ["O", 0.3597, 0.2416, 0.9041], ["O", 0.9971, 0.5271, 0.9611], ["O", 0.2876, 0.3352, 0.8592], ["O", 0.0003, 0.0029, 0.644], ["Mg", 0.8055, 0.6187, 0.7575], ["Al", 0.8385, 0.1792, 0.71], ["O", 0.6421, 0.6487, 0.7511], ["Mg", 0.4809, 0.4627, 0.8499], ["O", 0.7361, 0.0507, 0.8045], ["Al", 0.738, 0.4576, 0.8258], ["Mg", 0.3402, 0.152, 0.7161], ["O", 0.6951, 0.683, 0.9046], ["Al", 0.2782, 0.093, 0.8814], ["Mg", 0.4171, 0.7229, 0.7633], ["O", 0.3303, 0.1381, 0.9581], ["O", 0.6728, 0.3329, 0.644], ["Mg", 0.6987, 0.198, 0.9427], ["Mg", 0.6111, 0.3072, 0.7707], ["Mg", 0.5076, 0.3375, 0.6631], ["Al", 0.1443, 0.6548, 0.6617], ["O", 0.0018, 0.0249, 0.9628], ["O", 0.6758, 0.5125, 0.8549], ["O", 0.8428, 0.3366, 0.6961], ["O", 0.0644, 0.5302, 0.7453], ["O", 0.5855, 0.9079, 0.7577], ["O", 0.0897, 0.1823, 0.9076], ["Al", 0.764, 0.576, 0.8887], ["O", 0.8842, 0.442, 0.8336], ["Mg", 0.0236, 0.3459, 0.764]]}, "definitions": "The barrier for holes is the channel's valence edge less the insulator's, and that for electrons is the insulator's conduction edge less the channel's. By our own rule, the glass's valence edge passes over one filled level for every 20 anions, which in oxides usually puts it 0.2 to 0.7 eV under the highest, and with nitrogen can put it further. Its conduction edge passes over up to as many empty levels that are spread over fewer than ten atoms.", "run_times": ["r²SCAN and HSE06 on the channel's crystal (4 atoms): 11 s on 16 vCPUs (Intel Xeon).", "melt, quench and vibrations of the glass with PET-MAD, 6 runs (132 atoms): 1,480 to 3,333 s each on 4 vCPUs (AMD EPYC, Intel Xeon).", "r²SCAN relaxation of the glass in the DFT code, 6 runs (132 atoms): 103 to 296 s each on 16 vCPUs (AMD EPYC).", "levels of the glass in the DFT code, once with HSE06 and twice with dielectric-dependent PBE0, 6 runs (132 atoms): 271 to 443 s each on 16 vCPUs (AMD EPYC).", "melt and quench of the insulator on the channel with PET-MAD, 10 runs (309 atoms): 927 to 2,450 s each on 16 vCPUs (AMD EPYC, Intel Xeon).", "r²SCAN relaxation of the stack in the DFT code, 10 runs (399 atoms): 358 to 1,023 s each on 16 vCPUs (AMD EPYC, Intel Xeon)."]}